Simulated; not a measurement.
{"film": "amorphous InGaZnO₄ (cooled at 3 K/ps)", "defect": "one added H", "series": "Added H atoms in amorphous InGaZnO₄ (cooled at 3 K/ps), from site to site", "method": "Plane-wave PAW DFT in our DFT code, at the one k-point (¼, ¼, ¼) and at the film's own fixed lattice. r²SCAN found the structures, with the middle of a smooth cutoff at 330 eV in the searches and then at 540 eV. HSE06, DD-PBE0 and HISS are single points at those structures, at 510 eV. DD-PBE0 has 1/ε∞ = 0.275 of exact exchange, by the film's calculated ε∞, and HISS is a double range-separated hybrid. An even number of electrons was relaxed without spin, and then tested for a lower magnetic state in r²SCAN, but in the hybrids only at saddles with a narrow gap. \"HSE06, relaxed\" is no single point, but has each structure converged again in HSE06. At each charge DFT relaxed starting structures about the site, and for a full shell that stayed there a learned potential proposed more. The lowest form at the site was taken, which needn't be the lowest in the cell. Where hops were searched, it then settled, step by step, into any lower minimum that it reaches with its electrons kept, either over less than 0.2 eV or, if that minimum is no hop away, by a way no higher than its lowest hop. Values are for the settled form unless they say otherwise. H was searched throughout one sphere, of radius 3.5 Å about an O, so its forms lie at different places. At +1 it's a hydroxyl. At −1 it was searched as H⁻ on metal, and separately as a hydroxyl beside two electrons that metals trap within 4.2 Å of the H, and a level takes the lower of those in each method unless it says otherwise. That second search mostly began by drawing two metals together as the O between them made way. It had no learned potential, hops or settling, so how fast its form arises is unknown, and charge 0 wasn't started from it. A hop moves an O or H by over 1.5 Å to another site, or changes what an H is bonded to. It keeps any trapped electrons at every minimum and saddle on its way, and in r²SCAN has a barrier back of at least 0.15 eV. Its barrier is r²SCAN's highest saddle over the start, with no zero-point energy or correction for images. Where it has several, those within 0.1 eV of that one were tested too, and some lower ones, as where its prefactor is large. Its rate adds the waiting time over any of them that lengthens the wait by a quarter or more in some method. An untested one may still be the slowest. A rate is along that one way, and counts no time in any minimum but the start. A hop's end may fall further. A single hop may be undone, so these aren't the activation energies of diffusion. Climbing-image nudged elastic bands (NEBs) ran towards the likeliest neighbouring minima. A saddle was sought at each hump, and any that converged was relaxed down both sides, until saddles, or NEBs with no hump, joined the two ends, or a few rounds had run. The lowest hops found are given, with each sort of end in turn. Rates are from harmonic transition-state theory with quantum modes and no thermal expansion, times Skodje and Truhlar's tunnelling factor for a parabolic barrier. A prefactor is one saddle's rate divided by exp(−barrier/kT), so it includes the zero-point energy, which the barrier leaves out. Every method's rate has r²SCAN's prefactor, in which any other mode within 15 cm⁻¹ of zero counts as 15. The modes are the whole cell's, at the lower cutoff. Structures and charges are r²SCAN's. In, Ga and Zn count as bonded to O within 2.65, 2.35 and 2.5 Å, and to H within 2.45, 2.2 and 2.25. A bond to O is broken or made if it passes that by 0.15 Å on both sides. Coordinates are in Å from the O, the vacant site, the H or the middle of two H.", "film's_making": "The film is modelled by 8 cubic, periodic and stoichiometric cells of 168 atoms, with no surface and no hydrogen of their own. A learned potential cooled each from a melt, at 3 K/ps from 1,900 to 700 K, at no pressure. r²SCAN relaxed the cells to zero pressure, though a cube keeps a shear stress of about 1 GPa, and aged them: it put a vacancy (neutral, and +2) or a proton at each O, or a hydride beside each metal atom, relaxed, undid that and relaxed again, and kept any form that was over 0.04 eV lower with no O–O or metal–metal bond. A wider search can still find lower ones. A sputtered or ALD film isn't made so, and its structure may differ.", "known_errors": "At 34 sites r²SCAN's search was repeated with twice the effort and another seed. Of their 50 lowest barriers, 37 stayed within 0.05 eV. The rest moved by a median of 24%, and three several-fold, mostly as the defect began in another form. At the full cutoff and with opposite finite differences, 12 hops' r²SCAN prefactors moved by 0.08 of a decade (root mean square; 20%), but the harmonic approximation itself wasn't tested. Converged again in cells eight times as large, in r²SCAN at the lower cutoff, 61 barriers moved by 0.10 eV (root mean square; 12% of their mean), and most where the defect rearranges the film widely. Nine more had saddles whose filled level lay over r²SCAN's conduction edge or within 0.3 eV of it, and at least four of those ionised. Even with their electrons kept at the defect, the nine fell by 25% on average (17% in HSE06 at those structures), and two by over 75%. At the same structures, 31 r²SCAN barriers differed in VASP by 0.05 eV (root mean square; 6%). Against the RPA at the same structures, 36 barriers of defects with H were on average 12% lower in r²SCAN, and 7 to 8% in HSE06 and DD-PBE0, while HISS's scattered by 12%. For 24 of bare vacancies, the root mean square difference was 5% in HSE06 and DD-PBE0, 10% in r²SCAN and 14% in HISS. ", "lab_check": "We found no measurement of single hops in a film, or of H⁻'s, so only H⁺'s long-range diffusion was tested. For H⁺ in crystalline In₂O₃, HSE06's diffusivity at 450 °C was 6 times the measured one, within our bar of 30 times, but its activation energy was 44% (0.21 eV) too high, which misses our bar of 25%. In amorphous InGaZnO₄, HSE06's diffusivity (a geometric mean of eight cells) was off from four measured ones by a factor of 12 (from the logarithms' root mean square), within the bar of 30, being about 12 times too low at 100 °C and 19 times too high at 400. Its activation energy was 54% (0.44 eV) over the slope through those four, which misses the bar of 25%, and the other methods' were 46 to 68% over. The search was widened after the first comparison, in which HSE06 had a factor of 14 and 61%. The four are from one study, by way of a later paper's figure, of films rich in H whose ratio we took to be 1:1:1, and don't lie on one line: deuterium's slope up to 200 °C is 0.89 eV, and H's from 300 °C is 1.29. In crystalline ZnO, where we set no bar as measured slopes disagree, HSE06's diffusivity at 300 °C was about 85 times two measured ones, which traps may lower. Models of films' anneals and transistors' drift that were built on like calculations have missed their tests against measurements.", "cell": {"atoms": "In24 Ga24 Zn24 O96", "side_Å": 12.85, "film's_density_g/cm³": 5.88}, "site": "cell 3, site 115, an O that was chosen at random, apart from its cell's others", "charges": [{"charge": "+1", "start": {"hydrogen_is": "a hydroxyl", "hydrogen": [{"nearest_O_Å": 0.976, "next_O_Å": 1.93, "between_those_O_Å": 2.7, "nearest_O's_metals": "In at 2.22 Å (6 O), In at 2.25 Å (6 O), Zn at 2.32 Å (5 O)", "Bader_charge_e": 0.6}]}, "search": "16 relaxations at neighbouring places, 32 NEBs and 38 saddles, after pooling with another search in this cell", "hops": [{"hop": "the proton moves to another O", "saddles_on_the_way": 2, "H_moves_Å": [2.65], "film's_change": {"furthest_move": "O by 0.43 Å", "bonds_made": "1 Ga–O"}, "saddle": {"its_unstable_mode_moves_most": "H", "hydrogen": [{"nearest_O_Å": 1.174, "next_O_Å": 1.29, "between_those_O_Å": 2.42, "nearest_O's_metals": "Zn at 2.14 Å (5 O), In at 2.18 Å (6 O), In at 2.24 Å (6 O)", "Bader_charge_e": 0.61}], "atoms_within_3.5_Å_of_the_moving_H_xyz": "H 0.00 0.00 0.00; O -0.79 0.41 0.77; O 0.63 -0.84 -0.75; Zn -1.07 -1.68 0.39; In -0.48 2.56 0.59; In 2.05 -1.64 0.67; O -0.61 2.12 -1.66; O 1.95 -0.25 2.27; O 0.33 -2.63 1.48; O 1.49 2.42 1.38; In 2.01 -0.49 -2.45; Zn -1.05 0.58 -3.08; In -1.84 0.21 2.74; O 2.45 1.51 -1.78; Ga 1.13 1.33 2.97", "imaginary_wavenumber_cm⁻¹": 864}, "end": {"hydrogen_is": "a hydroxyl", "hydrogen": [{"nearest_O_Å": 0.97, "next_O_Å": 2.45, "between_those_O_Å": 2.91, "nearest_O's_metals": "Zn at 2.09 Å (5 O), In at 2.29 Å (6 O), In at 2.33 Å (7 O)", "Bader_charge_e": 0.56}]}, "end_over_the_start_eV": {"r²SCAN": 0.22, "HSE06": 0.29, "DD-PBE0": 0.31, "HISS": 0.42, "HSE06, relaxed": 0.29}, "barrier_eV": {"r²SCAN": 0.39, "HSE06": 0.42, "DD-PBE0": 0.44, "HISS": 0.51, "HSE06, relaxed": 0.43}, "barrier's_range_across_methods": {"eV": 0.11, "percent_of_their_mean": 26}, "repeats": [{"method": "Exact exchange with RPA correlation in our DFT code, on r²SCAN's orbitals, with a screening cutoff of 200 eV and at the same k-point and structures. The program warns of so coarse a mesh, but in one InGaZnO₄ cell a 2×2×2 one moved a level and two barriers by under 0.01 eV (about 1% of a barrier).", "barrier_eV": 0.49}], "zero-point_change_eV": -0.14, "other_saddles_that_slow_it": [{"over_r²SCAN's_highest_eV": {"r²SCAN": -0.02, "HSE06": 0.01, "DD-PBE0": 0.01, "HISS": 0.03}, "imaginary_wavenumber_cm⁻¹": 231, "zero-point_change_eV": -0.07, "prefactor_THz": {"100 °C": 170.0, "250 °C": 140.0, "400 °C": 130.0}}], "rates": {"100 °C": {"prefactor_THz": 440.0, "log10_of_the_rate_per_second": {"r²SCAN": 9.0, "HSE06": 8.2, "DD-PBE0": 8.0, "HISS": 6.9, "HSE06, relaxed": 8.2}, "range_in_decades": 2.0, "H's_rate_over_D's": 2.1}, "250 °C": {"prefactor_THz": 150.0, "log10_of_the_rate_per_second": {"r²SCAN": 10.2, "HSE06": 9.7, "DD-PBE0": 9.5, "HISS": 8.8, "HSE06, relaxed": 9.7}, "range_in_decades": 1.4, "H's_rate_over_D's": 2.0}, "400 °C": {"prefactor_THz": 88.0, "log10_of_the_rate_per_second": {"r²SCAN": 10.8, "HSE06": 10.5, "DD-PBE0": 10.4, "HISS": 9.8, "HSE06, relaxed": 10.5}, "range_in_decades": 1.0, "H's_rate_over_D's": 1.8}}, "notes": ["Its rates, and H's over D's (in r²SCAN), count the other saddle given too, while the barrier and the prefactor beside them are those of r²SCAN's highest alone. A height over it is from single points at both saddles, as the search left them, with spin tested only at a narrow gap. Relaxed HSE06 takes HSE06's."]}, {"hop": "the proton moves to another O", "saddles_on_the_way": 2, "H_moves_Å": [2.47], "film's_change": {"furthest_move": "Ga by 1.26 Å", "move_over_0.5_Å": "1 Ga and 1 In", "bonds_broken": "1 In–O and 3 Ga–O", "bonds_made": "1 In–O and 2 Ga–O"}, "saddle": {"its_unstable_mode_moves_most": "Ga", "hydrogen": [{"nearest_O_Å": 1.013, "next_O_Å": 1.6, "between_those_O_Å": 2.61, "nearest_O's_metals": "In at 2.16 Å (6 O), Ga at 2.30 Å (5 O), Zn at 2.33 Å (5 O)", "Bader_charge_e": 0.6}], "atoms_within_3.5_Å_of_the_moving_H_xyz": "H 0.00 0.00 0.00; O 0.88 -0.20 0.45; O -1.47 0.20 -0.61; In 1.39 -1.76 -0.96; Ga 0.69 1.85 1.46; Zn -0.05 -1.95 1.69; Zn -1.61 -1.67 -1.23; O 0.87 2.47 -0.28; In -1.13 2.23 -1.00; O -1.18 1.97 1.46; In -2.46 0.03 1.29; O -0.26 -2.78 -0.08; O -0.85 -0.48 2.63; O 0.06 -1.42 -2.61; O 2.25 1.38 2.28", "imaginary_wavenumber_cm⁻¹": 122}, "end": {"hydrogen_is": "a hydroxyl", "hydrogen": [{"nearest_O_Å": 0.973, "next_O_Å": 2.09, "between_those_O_Å": 2.9, "nearest_O's_metals": "Ga at 1.99 Å (5 O), In at 2.15 Å (6 O), Zn at 2.37 Å (5 O)", "Bader_charge_e": 0.6}]}, "end_over_the_start_eV": {"r²SCAN": 0.54, "HSE06": 0.5, "DD-PBE0": 0.49, "HISS": 0.42, "HSE06, relaxed": 0.5}, "barrier_eV": {"r²SCAN": 1.0, "HSE06": 1.0, "DD-PBE0": 1.01, "HISS": 1.02, "HSE06, relaxed": 0.95}, "barrier's_range_across_methods": {"eV": 0.08, "percent_of_their_mean": 8}, "zero-point_change_eV": -0.01, "rates": {"100 °C": {"prefactor_THz": 30.0, "log10_of_the_rate_per_second": {"r²SCAN": 0.0, "HSE06": 0.0, "DD-PBE0": -0.1, "HISS": -0.3, "HSE06, relaxed": 0.7}, "range_in_decades": 1.0, "H's_rate_over_D's": 1.1}, "250 °C": {"prefactor_THz": 29.0, "log10_of_the_rate_per_second": {"r²SCAN": 3.8, "HSE06": 3.8, "DD-PBE0": 3.8, "HISS": 3.6, "HSE06, relaxed": 4.4}, "range_in_decades": 0.7, "H's_rate_over_D's": 1.1}, "400 °C": {"prefactor_THz": 27.0, "log10_of_the_rate_per_second": {"r²SCAN": 6.0, "HSE06": 6.0, "DD-PBE0": 5.9, "HISS": 5.8, "HSE06, relaxed": 6.4}, "range_in_decades": 0.6, "H's_rate_over_D's": 1.1}}}, {"hop": "the proton moves to another O", "saddles_on_the_way": 2, "H_moves_Å": [2.87], "film's_change": {"furthest_move": "Ga by 0.49 Å", "bonds_broken": "1 Ga–O and 1 Zn–O", "bonds_made": "1 Ga–O"}, "saddle": {"its_unstable_mode_moves_most": "H", "hydrogen": [{"nearest_O_Å": 1.213, "next_O_Å": 1.26, "between_those_O_Å": 2.45, "nearest_O's_metals": "Ga at 1.89 Å (5 O), In at 2.10 Å (5 O), In at 2.52 Å (6 O)", "Bader_charge_e": 0.6}], "atoms_within_3.5_Å_of_the_moving_H_xyz": "H 0.00 0.00 0.00; O 0.36 -0.23 -1.13; O -0.26 0.57 1.09; Ga 0.70 2.14 0.49; In 2.35 -0.43 -0.51; Ga -0.64 0.98 -2.19; In -2.37 0.66 0.56; O -0.69 2.39 -0.77; O 2.36 1.72 -0.12; O -2.38 0.43 -1.66; O 0.20 -1.96 2.19; Ga -0.66 -0.45 2.95; O -2.67 -1.37 0.91; O 1.74 -2.58 -0.86; O 2.99 -0.50 1.43; In 0.20 -3.33 0.57; O -1.09 -3.02 -1.10; In 0.34 -2.33 -2.53", "imaginary_wavenumber_cm⁻¹": 941}, "end": {"hydrogen_is": "a hydroxyl", "hydrogen": [{"nearest_O_Å": 0.988, "next_O_Å": 1.71, "between_those_O_Å": 2.62, "nearest_O's_metals": "Ga at 1.91 Å (4 O), In at 2.16 Å (5 O)", "Bader_charge_e": 0.62}]}, "end_over_the_start_eV": {"r²SCAN": 0.67, "HSE06": 0.71, "DD-PBE0": 0.73, "HISS": 0.78, "HSE06, relaxed": 0.71}, "barrier_eV": {"r²SCAN": 1.18, "HSE06": 1.24, "DD-PBE0": 1.27, "HISS": 1.4, "HSE06, relaxed": 1.23}, "barrier's_range_across_methods": {"eV": 0.22, "percent_of_their_mean": 18}, "zero-point_change_eV": -0.12, "other_saddles_that_slow_it": [{"over_r²SCAN's_highest_eV": {"r²SCAN": -0.08, "HSE06": -0.13, "DD-PBE0": -0.14, "HISS": -0.21}, "imaginary_wavenumber_cm⁻¹": 234, "zero-point_change_eV": -0.07, "prefactor_THz": {"100 °C": 160.0, "250 °C": 87.0, "400 °C": 61.0}}], "rates": {"100 °C": {"prefactor_THz": 1800.0, "log10_of_the_rate_per_second": {"r²SCAN": -0.9, "HSE06": -1.5, "DD-PBE0": -2.0, "HISS": -3.7, "HSE06, relaxed": -1.4}, "range_in_decades": 2.8, "H's_rate_over_D's": 2.4}, "250 °C": {"prefactor_THz": 680.0, "log10_of_the_rate_per_second": {"r²SCAN": 3.1, "HSE06": 2.7, "DD-PBE0": 2.5, "HISS": 1.3, "HSE06, relaxed": 2.8}, "range_in_decades": 1.8, "H's_rate_over_D's": 1.9}, "400 °C": {"prefactor_THz": 410.0, "log10_of_the_rate_per_second": {"r²SCAN": 5.4, "HSE06": 5.1, "DD-PBE0": 4.9, "HISS": 4.0, "HSE06, relaxed": 5.2}, "range_in_decades": 1.3, "H's_rate_over_D's": 1.7}}, "notes": ["Its rates, and H's over D's (in r²SCAN), count the other saddle given too, while the barrier and the prefactor beside them are those of r²SCAN's highest alone. A height over it is from single points at both saddles, as the search left them, with spin tested only at a narrow gap. Relaxed HSE06 takes HSE06's."]}, {"hop": "the proton moves to another O", "saddles_on_the_way": 1, "H_moves_Å": [1.68], "film's_change": {"furthest_move": "Zn by 0.88 Å", "move_over_0.5_Å": "1 Zn", "bonds_broken": "1 In–O and 2 Zn–O", "bonds_made": "1 Ga–O and 1 Zn–O"}, "saddle": {"its_unstable_mode_moves_most": "H", "hydrogen": [{"nearest_O_Å": 1.139, "next_O_Å": 1.42, "between_those_O_Å": 2.55, "nearest_O's_metals": "Ga at 1.94 Å (4 O), In at 2.28 Å (6 O), Zn at 2.49 Å (4 O), In at 2.52 Å (5 O)", "Bader_charge_e": 0.62}], "atoms_within_3.5_Å_of_the_moving_H_xyz": "H 0.00 0.00 0.00; O -0.34 1.06 -0.25; O 0.51 -1.31 0.17; O -1.06 -0.27 2.18; Zn -1.04 -0.23 -2.26; Ga 1.22 1.98 -0.94; In -0.52 1.75 1.92; O 0.81 0.16 -2.60; In 2.05 -1.18 -1.38; Zn -1.16 -2.08 1.50; O 2.61 0.83 -0.73; O -1.81 -1.88 -1.84; In 1.79 -2.12 1.72; In -2.57 2.15 -0.67; O 1.47 1.71 2.61", "imaginary_wavenumber_cm⁻¹": 582}, "end": {"hydrogen_is": "a hydroxyl", "hydrogen": [{"nearest_O_Å": 0.978, "next_O_Å": 2.44, "between_those_O_Å": 3.37, "nearest_O's_metals": "Ga at 1.96 Å (4 O), In at 2.29 Å (5 O), In at 2.35 Å (6 O)", "Bader_charge_e": 0.61}]}, "end_over_the_start_eV": {"r²SCAN": 0.91, "HSE06": 0.98, "DD-PBE0": 1.0, "HISS": 1.12, "HSE06, relaxed": 0.97}, "barrier_eV": {"r²SCAN": 1.21, "HSE06": 1.28, "DD-PBE0": 1.31, "HISS": 1.43, "HSE06, relaxed": 1.25}, "barrier's_range_across_methods": {"eV": 0.22, "percent_of_their_mean": 17}, "zero-point_change_eV": -0.12, "rates": {"100 °C": {"prefactor_THz": 1500.0, "log10_of_the_rate_per_second": {"r²SCAN": -1.2, "HSE06": -2.1, "DD-PBE0": -2.5, "HISS": -4.2, "HSE06, relaxed": -1.6}, "range_in_decades": 3.0, "H's_rate_over_D's": 3.3}, "250 °C": {"prefactor_THz": 540.0, "log10_of_the_rate_per_second": {"r²SCAN": 3.1, "HSE06": 2.4, "DD-PBE0": 2.1, "HISS": 0.9, "HSE06, relaxed": 2.7}, "range_in_decades": 2.1, "H's_rate_over_D's": 2.4}, "400 °C": {"prefactor_THz": 310.0, "log10_of_the_rate_per_second": {"r²SCAN": 5.4, "HSE06": 4.9, "DD-PBE0": 4.7, "HISS": 3.8, "HSE06, relaxed": 5.2}, "range_in_decades": 1.6, "H's_rate_over_D's": 2.0}}}]}, {"charge": "−1", "start": {"hydrogen_is": "H on metal", "hydrogen": [{"nearest_O_Å": 2.447, "its_metals": "In at 1.79 Å (5 O), Ga at 2.14 Å (5 O)", "Bader_charge_e": -0.44}]}, "search": "22 relaxations at neighbouring places, 17 NEBs and 23 saddles", "ionising": "It can give electrons to the conduction band, as it becomes a hydroxyl. In r²SCAN the lowest such way found has its top 0.95 eV over the start. That is only an upper bound, and has no rate, since the band lies well over its true edge at this k-point.", "hops": [{"hop": "H moves among the metals", "saddles_on_the_way": 2, "H_moves_Å": [2.57], "film's_change": {"furthest_move": "O by 0.94 Å", "move_over_0.5_Å": "5 O, 2 Zn and 1 Ga", "bonds_broken": "2 In–O, 2 Ga–O and 2 Zn–O", "bonds_made": "2 In–O and 2 Zn–O"}, "saddle": {"its_unstable_mode_moves_most": "H", "hydrogen": [{"nearest_O_Å": 2.286, "its_metals": "In at 1.70 Å (4 O)", "Bader_charge_e": -0.35}], "atoms_within_3.5_Å_of_the_moving_H_xyz": "H 0.00 0.00 0.00; In 0.75 -1.52 -0.12; O -2.12 0.37 -0.76; O -0.22 1.66 1.88; In -1.31 2.25 0.10; O 2.34 0.36 -1.51; O 0.52 -1.55 2.31; O 0.49 -1.59 -2.36; O 0.77 2.79 -0.20; Ga 0.03 0.14 2.95; In -1.47 -0.71 -2.52; Ga 1.62 2.10 1.65; O 2.74 -1.44 0.63; Ga 1.70 2.14 -1.62; In -3.09 -0.60 1.02; O -1.96 -0.11 2.80; O 0.25 -3.44 0.31", "imaginary_wavenumber_cm⁻¹": 39}, "end": {"hydrogen_is": "H on metal", "hydrogen": [{"nearest_O_Å": 2.197, "its_metals": "In at 1.74 Å (4 O), In at 2.37 Å (5 O)", "Bader_charge_e": -0.4}]}, "end_over_the_start_eV": {"r²SCAN": 0.17, "HSE06": 0.14, "DD-PBE0": 0.11, "HISS": -0.07, "HSE06, relaxed": 0.2}, "barrier_eV": {"r²SCAN": 0.33, "HSE06": 0.3, "DD-PBE0": 0.28, "HISS": 0.19, "HSE06, relaxed": 0.35}, "barrier's_range_across_methods": {"eV": 0.17, "percent_of_their_mean": 57}, "repeats": [{"method": "Exact exchange with RPA correlation in our DFT code, on r²SCAN's orbitals, with a screening cutoff of 200 eV and at the same k-point and structures. The program warns of so coarse a mesh, but in one InGaZnO₄ cell a 2×2×2 one moved a level and two barriers by under 0.01 eV (about 1% of a barrier).", "barrier_eV": 0.32}], "zero-point_change_eV": 0.01, "rates": {"100 °C": {"prefactor_THz": 2.5, "log10_of_the_rate_per_second": {"r²SCAN": 7.9, "HSE06": 8.3, "DD-PBE0": 8.6, "HISS": 9.9, "HSE06, relaxed": 7.6}, "range_in_decades": 2.2, "H's_rate_over_D's": 1.0}, "250 °C": {"prefactor_THz": 3.0, "log10_of_the_rate_per_second": {"r²SCAN": 9.3, "HSE06": 9.6, "DD-PBE0": 9.7, "HISS": 10.7, "HSE06, relaxed": 9.1}, "range_in_decades": 1.6, "H's_rate_over_D's": 1.0}, "400 °C": {"prefactor_THz": 3.2, "log10_of_the_rate_per_second": {"r²SCAN": 10.0, "HSE06": 10.3, "DD-PBE0": 10.4, "HISS": 11.1, "HSE06, relaxed": 9.9}, "range_in_decades": 1.2, "H's_rate_over_D's": 1.0}}}, {"hop": "from H on metal to a hydroxyl", "saddles_on_the_way": 2, "H_moves_Å": [2.1], "film's_change": {"furthest_move": "O by 0.54 Å", "move_over_0.5_Å": "1 O", "bonds_broken": "1 In–O", "bonds_made": "1 In–O"}, "saddle": {"its_unstable_mode_moves_most": "H", "hydrogen": [{"nearest_O_Å": 1.441, "next_O_Å": 2.82, "between_those_O_Å": 3.49, "nearest_O's_metals": "In at 2.16 Å (6 O), In at 2.16 Å (5 O), In at 2.27 Å (6 O)", "its_metals": "In at 1.80 Å (4 O)", "Bader_charge_e": -0.03}], "atoms_within_3.5_Å_of_the_moving_H_xyz": "H 0.00 0.00 0.00; O -1.20 0.64 -0.46; In 1.35 -1.20 0.07; In -0.86 -0.34 -2.36; In -2.41 -0.25 1.24; In -0.72 2.63 0.19; O 1.13 -1.22 -2.27; O 0.40 1.98 2.06; O 1.18 -1.26 2.55; Ga 0.73 0.42 3.15; O -1.29 0.23 3.02; O 2.95 0.69 -1.30; O 1.38 3.10 -0.03; O 1.03 -3.19 0.56; O -1.92 -2.28 1.64", "imaginary_wavenumber_cm⁻¹": 682}, "end": {"hydrogen_is": "a hydroxyl", "hydrogen": [{"nearest_O_Å": 1.002, "next_O_Å": 2.81, "between_those_O_Å": 3.19, "nearest_O's_metals": "In at 2.23 Å (6 O), In at 2.28 Å (5 O), In at 2.36 Å (6 O)", "Bader_charge_e": 0.45}], "trapped_electrons": {"of_the_highest_filled_level": "In with 4 O has 21% (and gains 0.80 e)"}}, "end_over_the_start_eV": {"r²SCAN": 0.15, "HSE06": 0.1, "DD-PBE0": 0.13, "HISS": 0.21}, "barrier_eV": {"r²SCAN": 0.56, "HSE06": 0.57, "DD-PBE0": 0.58, "HISS": 0.61, "HSE06, relaxed": 0.62}, "barrier's_range_across_methods": {"eV": 0.06, "percent_of_their_mean": 9}, "zero-point_change_eV": -0.06, "rates": {"100 °C": {"prefactor_THz": 36.0, "log10_of_the_rate_per_second": {"r²SCAN": 6.0, "HSE06": 5.9, "DD-PBE0": 5.7, "HISS": 5.3, "HSE06, relaxed": 5.2}, "range_in_decades": 0.7, "H's_rate_over_D's": 2.2}, "250 °C": {"prefactor_THz": 22.0, "log10_of_the_rate_per_second": {"r²SCAN": 7.9, "HSE06": 7.9, "DD-PBE0": 7.8, "HISS": 7.5, "HSE06, relaxed": 7.4}, "range_in_decades": 0.5, "H's_rate_over_D's": 1.7}, "400 °C": {"prefactor_THz": 18.0, "log10_of_the_rate_per_second": {"r²SCAN": 9.0, "HSE06": 9.0, "DD-PBE0": 8.9, "HISS": 8.7, "HSE06, relaxed": 8.6}, "range_in_decades": 0.4, "H's_rate_over_D's": 1.5}}, "notes": ["At the end, in r²SCAN, the highest filled level lies over the conduction edge or within 0.3 eV of it, so in a larger cell the band may take its electrons.", "At the end, relaxing in HSE06 led to another structure, with a move of 0.6 Å, so that has no value."]}]}], "note_on_the_runs": "A run of rough relaxations has up to four, with the time of all and the steps of the longest.", "run_times": ["rough r²SCAN relaxations of a search, in our DFT code, 10 runs (169 atoms): 125 to 548 s each on 8 vCPUs (AMD EPYC).", "rough r²SCAN bands, with their saddles and descents, in our DFT code, 49 runs (169 atoms): 102 to 2,967 s each on 8 vCPUs (AMD EPYC).", "a rough r²SCAN saddle and its descents, in our DFT code (169 atoms): 331 s on 4 vCPUs (AMD EPYC).", "r²SCAN saddle search and single point, in our DFT code, 7 runs (169 atoms): 236 to 1,010 s each on 8 vCPUs (AMD EPYC, AMD EPYC 9755).", "single points in HSE06, DD-PBE0, HISS, with the search for lower states, in our DFT code, 2 runs (169 atoms): 38 to 39 s each on one H100.", "HSE06 saddle search and single point, in our DFT code (169 atoms): 28 s on one H100.", "r²SCAN relaxation and single point, in our DFT code, 6 runs (169 atoms): 177 to 297 s each on 8 vCPUs (AMD EPYC, AMD EPYC 9755).", "HSE06 relaxation and single point, in our DFT code (169 atoms): 23 s on one H100.", "the whole cell's rough r²SCAN force constants, by finite differences, in our DFT code, 7 runs (169 atoms): 170 to 490 s each on one H200.", "the whole cell's rough r²SCAN force constants, by finite differences, in our DFT code, 4 runs (169 atoms): 187 to 225 s each on one H100.", "single points in HSE06, DD-PBE0, HISS, with the search for lower states, in our DFT code, 10 runs (169 atoms): 39 to 54 s each on one H200.", "HSE06 saddle search and single point, in our DFT code, 5 runs (169 atoms): 27 to 154 s each on one H200.", "HSE06 relaxation and single point, in our DFT code, 5 runs (169 atoms): 21 to 33 s each on one H200.", "single point with r²SCAN, then the RPA, in our DFT code, 3 runs (169 atoms): 87 to 90 s each on one H200.", "single point with r²SCAN, then the RPA, in our DFT code (169 atoms): 92 s on one H100.", "single points in r²SCAN, HSE06, DD-PBE0, HISS, with the search for lower states, in our DFT code, 6 runs (169 atoms): 40 to 72 s each on one H100."]}